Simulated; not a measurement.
{"formula": "Mg2ScCr3Se8", "space_group": "R-3m", "property": "Bader charges", "method": {"name": "r²SCAN, with Bader's analysis of the density", "program": "our DFT code", "known_error": "In our tests on over 100 crystals, our DFT code's and VASP's mean charges of an element differed by 0.01 e in the median, and by about 0.3 e at most, in perchlorates, where our DFT code's match a calculation with all the electrons."}, "notes": ["Sites are numbered by element in the order of the structure's list, and are given only where an element's atoms differ by 0.05 e or more.", "A Bader charge is not an oxidation state: in a salt it's usually smaller, and in an alloy it also counts how the atoms share the space.", "Our own script averages the atoms' charges, and gives any maximum of the density on a bond between two like atoms of a non-metal or metalloid to those atoms.", "The remaining notes are on the crystal's structure and ground state.", "r²SCAN can choose the wrong magnetic order, or give one to a crystal that really has none."], "caution": "The crystal's structure or ground state is in some doubt; see the notes after the results.", "structure": {"cell": {"a": 7.665, "c": 18.763}, "sites": [["Mg", "6c", 0, 0, 0.3758], ["Sc", "3a", 0, 0, 0], ["Cr", "9d", 0.5, 0, 0.5], ["Se", "6c", 0, 0, 0.2376], ["Se", "18h", 0.155, 0.845, 0.0915]], "relaxed_in": "r²SCAN", "starting_structure": "a calculated one, made by putting other elements into a structure from the Materials Project or the Crystallography Open Database and relaxing it with the learned potential PET-OMat"}, "values": {"mean_charges_e": {"Mg": 1.65, "Sc": 1.82, "Cr": 1.31, "Se": -1.13}, "charges_of_unlike_sites_e": {"Se1": -1.06, "Se2": -1.15}, "mean_basin_volumes_Å3": {"Mg": 6.9, "Sc": 10.5, "Cr": 11.0, "Se": 32.6}}, "ground_state": {"method": "r²SCAN", "program": "our DFT code", "energy_above_hull_meV_per_atom": 21, "magnetic_order": "antiferromagnetic"}, "notes_on_the_results": {"notes": ["The remaining notes are on the crystal's structure and ground state.", "Without a U, the gap in r²SCAN of a compound with moments on an open d shell can be several times too narrow."]}, "run_times": {"this_property": ["Our DFT code, r²SCAN single point with Bader charges (28 atoms, 64 k-points, spin-polarised): 40 s on 16 vCPUs (AMD EPYC)."]}}